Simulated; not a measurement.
{"formula": "BaSrMnS3", "space_group": "Pnma", "property": "lattice thermal conductivity", "of": {"temperature_K": 600}, "method": {"name": "the phonons' Boltzmann equation with three-phonon, four-phonon and isotope scattering but none by spins, and wave-like tunnelling between branches, on forces from r²SCAN+rVV10", "program": "The DFT code, phono3py 4.13 and FourPhonon 1.3, with our own scripts for the force constants", "known_error": "In our test of r²SCAN near 300 K on 44 crystals that are bonded in three dimensions, it lay typically 13% above single crystals' measured values and 50% above polycrystals', and one in ten was off by a factor of 2. None of those was a metal or a magnet, or held hydrogen."}, "notes": ["Ba and Sr are ordered here on sites with like surroundings, over which a real sample may mix them at random. The conductivity is the ordered model's. Scattering by disorder is left out, so the disordered alloy's may be several times lower, above all where it mixes unlike masses.", "The conductivity is a mean over directions, for the perfect lattice as it is at 0 K, whether or not that survives to this temperature.", "The force constants were fitted to the forces in 30 randomly displaced supercells, with Born charges found by perturbation theory with PBEsol+U, on the crystal as relaxed in that, with a U of 3.9 eV on Mn.", "The strongest bonds set the cubic forces' share, which says little of a loosely held atom.", "The carriers' medians are weighted by the heat that each mode carries, and that of the free path needn't be the product of the other two. These medians follow whichever modes still carry the heat, so more scattering can raise them.", "Branches are counted from the lowest at each wavevector.", "The phonons' mesh has 273 wavevectors, and a listed mode's share of the heat is that of all its equivalent wavevectors together. The modes nearest Γ also stand for the longer waves that the mesh misses, so their shares, and those of the lowest frequencies, depend on the mesh.", "Tunnelling between branches is in the conductivity, and is left out of the shares of the heat and of the medians.", "An element's sites are numbered in the order in which the structure lists them.", "The heat capacity and the diffusivity too are the vibrations' alone.", "Wavevectors q are in the reciprocal axes of the conventional cell.", "The remaining notes are on the crystal's structure and ground state.", "Without a U, the gap in r²SCAN+rVV10 of a compound with moments on an open d shell can be several times too narrow.", "r²SCAN+rVV10 can choose the wrong magnetic order, or give one to a crystal that really has none."], "structure": {"cell": {"a": 8.631, "b": 4.132, "c": 17.022}, "sites": [["Ba", "4c", 0.2377, 0.25, 0.0423], ["Sr", "4c", 0.0787, 0.25, 0.782], ["Mn", "4c", 0.1274, 0.25, 0.3647], ["S", "4c", 0.0016, 0.25, 0.6025], ["S", "4c", 0.1826, 0.25, 0.228], ["S", "4c", 0.3791, 0.25, 0.4199]], "relaxed_in": "r²SCAN+rVV10", "starting_structure": "a calculated one from the Open Quantum Materials Database"}, "values": {"conductivity_W_per_m_K": 1.3, "conductivity_by_axis_W_per_m_K": {"a": 1.3, "b": 1.6, "c": 1.0}, "isotopically_pure_conductivity_W_per_m_K": 1.3, "conductivity_in_100_nm_grains_W_per_m_K": 1.1, "conductivity_by_axis_within_one_100_nm_grain_W_per_m_K": {"a": 1.0, "b": 1.3, "c": 0.84}, "frequency_below_which_heat_is_carried_in_100_nm_grains_cm-1": {"50%": 49, "90%": 122}, "percent_of_heat_by_the_lowest_three_branches_in_100_nm_grains": 48, "lattice_thermal_diffusivity_mm2_per_s": 0.81, "isochoric_heat_capacity_MJ_per_m3_K": 1.61, "heat_carriers": {"median_free_path_nm": 16, "median_speed_km_per_s": 2.4, "median_lifetime_ps": 5.8, "percent_of_heat_capacity_that_carries_half_the_heat": 0.8}, "frequency_below_which_heat_is_carried_cm-1": {"50%": 42, "90%": 110}, "percent_of_heat_by_frequency_cm-1": {"0 to 20": 7, "20 to 40": 36, "40 to 60": 24, "60 to 80": 13, "80 to 100": 7, "100 to 120": 4, "120 to 140": 3, "140 to 160": 2, "over 160": 4}, "percent_of_heat_by_branch": {"1": 18, "2": 19, "3": 17, "4": 7, "5": 12, "6": 2, "7 to 72": 25}, "modes_that_carry_the_most_heat": [{"branch": 3, "at": "q = (1/7, 0, 0)", "equivalent_wavevectors": 2, "frequency_cm-1": 25, "speed_km_per_s": 4.5, "lifetime_ps": 28, "percent_of_heat": 4.2}, {"branch": 3, "at": "q = (0, 1/13, 0)", "equivalent_wavevectors": 2, "frequency_cm-1": 29, "speed_km_per_s": 4.5, "lifetime_ps": 23, "percent_of_heat": 4.0}, {"branch": 1, "at": "q = (1/7, 1/13, 0)", "equivalent_wavevectors": 4, "frequency_cm-1": 21, "speed_km_per_s": 2.5, "lifetime_ps": 39, "percent_of_heat": 3.3}, {"branch": 5, "at": "q = (1/7, 0, 1/3)", "equivalent_wavevectors": 4, "frequency_cm-1": 40, "speed_km_per_s": 4.5, "lifetime_ps": 10.0, "percent_of_heat": 3.1}, {"branch": 5, "at": "q = (1/7, 1/13, 1/3)", "equivalent_wavevectors": 8, "frequency_cm-1": 48, "speed_km_per_s": 4.0, "lifetime_ps": 5.8, "percent_of_heat": 2.5}, {"branch": 3, "at": "q = (0, 0, 1/3)", "equivalent_wavevectors": 2, "frequency_cm-1": 30, "speed_km_per_s": 4.6, "lifetime_ps": 11, "percent_of_heat": 2.3}, {"branch": 2, "at": "q = (0, 0, 1/3)", "equivalent_wavevectors": 2, "frequency_cm-1": 18, "speed_km_per_s": 2.7, "lifetime_ps": 28, "percent_of_heat": 2.0}, {"branch": 5, "at": "q = (0, 1/13, 1/3)", "equivalent_wavevectors": 4, "frequency_cm-1": 40, "speed_km_per_s": 4.2, "lifetime_ps": 7.5, "percent_of_heat": 2.0}], "heat_capacity_weighted_anharmonic_linewidth_percent_of_frequency": 3.9, "cubic_forces_at_classical_thermal_displacements_percent_of_harmonic": 27, "four_phonon_percent_of_heat_carrying_phonons_scattering": 9, "tunnelling_percent_of_conductivity": 15}, "ground_state": {"method": "r²SCAN+rVV10", "program": "dft", "energy_above_hull_meV_per_atom": 12, "magnetic_order": "antiferromagnetic"}, "notes_on_the_results": {"notes": ["The forces are those of the antiferromagnetic state that was calculated, at 0 K. Its spins then have less symmetry than the crystal, so the fit averages the force constants over their domains, and misses the harmonic forces by 0.2%. Heat that the spins carry is left out, and so is their scattering of phonons. That scattering would lower the lattice's part, above all where the spins are disordered. In our test at 300 K, MnF₂, MnO and MnTe, and NiO and Fe₂O₃ with a U, came out at 0.7 to 1.4 times their measured conductivities, but Cr₂O₃ at 3.4 times.", "The conductivity would be 10% higher without four-phonon scattering, and 1% lower in the relaxation-time approximation.", "Our own correction for the longest sound waves, which phono3py's mesh samples poorly, gives 12% of the conductivity.", "The grains' walls are taken to scatter every phonon. The conductivity in grains includes 0.20 W/(m K) of tunnelling, which was calculated again with the walls' scattering added to the modes' widths. The values by axis within one grain include tunnelling.", "Tunnelling isn't calculated again for the mean values without four-phonon scattering and with one isotope of each element, but is held at 0.20 W/(m K).", "By the fitted force constants, the lowest optical mode at Γ is 42 cm⁻¹, moving the atoms mostly along b, with 70% of its kinetic energy on Ba and 18% on S (12% on S3); and the lowest mode of the waves that double the cell, at q = (0, 0, 1/2), is 24 cm⁻¹, moving the atoms mostly along b, with 40% of its kinetic energy on Ba, 25% on S, 22% on Sr and 14% on Mn. Under 40 cm⁻¹ the fit can be off by tens of cm⁻¹, and can hide a weak instability. A mode can be low because its atoms are heavy, so these shares needn't show which atom is held most loosely.", "A separate calculation of its harmonic spectrum, by frozen waves, found no imaginary mode at its own wavevectors."]}, "run_times": {"this_property": ["Drawing of randomly displaced supercells: 2 s on 4 vCPUs (AMD EPYC).", "r²SCAN+rVV10 single point, 32 runs (spin-polarised): from 46 s (192 atoms, 1 k-point) to 4.3 min (144 atoms, 2×2×2 k-mesh) on 16 vCPUs (AMD EPYC), summing to 52 min.", "r²SCAN+rVV10 single point, 2 runs (240 atoms, 2×2×2 k-mesh, spin-polarised): 4.7 to 5.4 min each on 32 vCPUs (Intel Xeon).", "PBEsol+U single point, 2 runs (48 atoms, spin-polarised): 16 s (8 k-points) and 35 s (48 k-points) on 16 vCPUs (AMD EPYC).", "PBEsol+U relaxation (48 atoms, 8 k-points, spin-polarised, 5 steps): 31 s on 16 vCPUs (AMD EPYC).", "PBEsol+U single point with band energies, 2 runs (48 atoms, 48 k-points, spin-polarised): 30 s (bands at 5 k-points) and 88 s (bands at 34 k-points) on 16 vCPUs (AMD EPYC).", "PBEsol+U DFPT permittivity and Born charges with their ground state (48 atoms, 16 k-points, further k-points of its own for the field's response, spin-polarised): 4.5 min on 16 vCPUs (AMD EPYC).", "phono3py and FourPhonon, phonon Boltzmann transport with three-phonon scattering and randomly sampled four-phonon processes, after a fit of force constants to given forces (24 atoms, 273 three-phonon q-points): 5.1 min on 16 vCPUs (AMD EPYC).", "Together these used 23 vCPU-hours."]}}